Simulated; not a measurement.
{"formula": "AcCuGa6", "space_group": "P4/mmm", "property": "orbital make-up of the electronic states", "method": {"name": "r²SCAN, with Löwdin's projections of the states", "program": "our DFT code", "known_error": "In our tests on 61 crystals, our DFT code and VASP agreed within 0.05 eV on a centre and 1 point on a share nine times in ten, but another choice of orbitals often changes a share by 10 to 60% of itself, and typically moves a centre by 0.1 eV, or by 0.3 for an early metal's d and 0.7 for a metal's p."}, "notes": ["Our DFT code projects the states on free atoms' orbitals, made orthogonal by Löwdin's method, and our own script averages over energy, so counts and shares are approximate.", "A shell's centre is the mean energy of the middle 80% of its filled states, over all its element's atoms, and its marks are the means around their 10% and 90% points. Its count includes its share of the bonds, so a formally empty shell has one too.", "Energies are from the Fermi level, and states are counted down to −12 eV, or −17 for Ac 6d, Ga 4s and Ga 4p. A shell may have gaps between its marks, so its centre is a mean and needn't be a level. Weight in a distant band can pull a mark far out, and the centre too.", "Densities of states are of both spins, and are converged to about 5%, except beside narrow peaks and in dips. Those at the Fermi level are averaged over about 0.1 eV, so beside a steep edge they take in its tail.", "The rest of the states lies in shells that aren't named, such as most elements' outer s, or in no orbital, as between the atoms. Most metals' empty p shells aren't projected on, so their neighbours' counts and shares take in part of that weight.", "The d shell of Ac is wide enough to take in part of the neighbours' states, so its weight in the filled states and at the Fermi level can be too high.", "The f shell of Ac is empty in the free atom, so its count is mixed in from other states, and its weight in the filled states and at the Fermi level depends much on the projection.", "The values leave out spin–orbit coupling."], "structure": {"cell": {"a": 4.465, "c": 7.71}, "sites": [["Ac", "1a", 0, 0, 0], ["Cu", "1b", 0, 0, 0.5], ["Ga", "2h", 0.5, 0.5, 0.1616], ["Ga", "4i", 0, 0.5, 0.335]], "relaxed_in": "r²SCAN", "starting_structure": "a calculated one from the Alexandria database"}, "values": {"filled_shells": {"Ac 6d": {"electrons_per_atom": 2.2, "centre_eV": -3.35, "lower_mark_eV": -8.4, "upper_mark_eV": -0.7}, "Ac 5f": {"electrons_per_atom": 0.5, "centre_eV": -3.2, "lower_mark_eV": -7.4, "upper_mark_eV": -0.4}, "Cu 3d": {"electrons_per_atom": 9.7, "centre_eV": -3.76, "lower_mark_eV": -4.6, "upper_mark_eV": -2.8}, "Ga 4s": {"electrons_per_atom": 1.0, "centre_eV": -6.84, "lower_mark_eV": -10.1, "upper_mark_eV": -2.3}, "Ga 4p": {"electrons_per_atom": 2.1, "centre_eV": -3.82, "lower_mark_eV": -9.3, "upper_mark_eV": -1.0}}, "states_at_the_fermi_level_per_eV_per_atom": 0.2, "mean_states_per_eV_per_atom_in_ranges_from_the_fermi_level": {"−1.5 to 0 eV": 0.32, "−0.3 to 0 eV": 0.23, "0 to 0.3 eV": 0.18, "0 to 1.5 eV": 0.32}, "shares_at_the_fermi_level_percent": {"Ga 4p": 55, "Ga 4s": 17, "Ac 6d": 14, "Ac 5f": 7, "Cu 3d": 2, "the rest": 5}, "states_at_the_fermi_level_per_eV_per_atom_of_its_element": {"Ac 6d": 0.21, "Ac 5f": 0.11, "Cu 3d": 0.039, "Ga 4s": 0.044, "Ga 4p": 0.15}}, "ground_state": {"method": "r²SCAN", "program": "our DFT code", "energy_above_hull_meV_per_atom": 0, "magnetic_order": "none"}, "notes_on_the_results": {"notes": ["Within 1.5 eV of the Fermi level the density of states, per eV and atom and averaged over about 0.1 eV, is highest (0.53) at the upper end of that range. Within 1.5 eV of the Fermi level it is lowest (0.17) at +0.10 eV."]}, "run_times": {"this_property": ["Our DFT code, r²SCAN single point with density of states (8 atoms, 320 k-points, 2,025-point k-mesh for the density of states): 25 s on 16 vCPUs (Intel Xeon)."]}}